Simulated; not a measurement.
{"material": "amorphous La₀.₉Si₀.₁O₁.₅₅ on Si₃Ge", "family": "amorphous insulators on silicon, germanium and other cubic channels", "design": {"channel": "Si3Ge", "host": "La", "guest": "Si", "share": 0.1, "nitrogen": 0}, "what": "one cell of amorphous La₀.₉Si₀.₁O₁.₅₅", "formula": "La34O59Si4", "method": "Quenched from the melt with the learned potential PET-MAD, which also gave the vibrations, and relaxed with its cell in r²SCAN (our DFT code). The gap with vibrations is from one snapshot, so its difference from the gap at rest is noisy. A gap is at Γ. It passes over one filled level for every 20 anions, and up to as many empty ones that are spread over fewer than ten atoms. The optical permittivity is from r²SCAN in VASP.", "check_against_measurements": {"summary": "This method failed its check, against internal photoemission from one group on 12 channels and photoemission from seven groups on silicon. Between channels, a change in the insulator's conduction edge over the channel's valence edge was 0.68 eV off (root mean square), where 0.5 was allowed and predicting no change gives 0.70. A change of insulator was 0.69 eV off for electrons, against 0.64, and 0.87 for holes, against 0.92. Without silica, both were about twice as far off as predicting no change. Against internal photoemission, the conduction edges of insulators other than silica lay 0.5 eV too low on silicon, on average, and 0.5 eV too high on germanium. Barriers for holes were 0.7 eV too high on average, and Al₂O₃'s and HfO₂'s on silicon 0.9 to 2.3 eV too high. Nine of the alloy channels weren't compared, SiGe among them. The channel's gap, which the barrier for electrons subtracts, is unchecked, as are the density, the permittivity and the bonds.", "properties": {}}, "caveats": ["By our own rule, a cell is partly crystallised if its cations' strongest Bragg peak is over half a perfect crystal's. Glassy ones have 0.15 to 0.4 of it, and some lie between.", "The hybrid's gaps of these glasses can miss those of real films by about 2 eV either way. Silica's is 9.9 eV against a measured 8.9 (Afanas'ev and Stesmans, 2000)."], "quench_ps": 13.8, "partly_crystallised": false, "density_g_cm3": 5.742, "optical_permittivity_zz": 3.913, "gap_ev": {"r2scan": 3.887, "hse06": 4.877, "dielectric_dependent_pbe0": 5.663, "dielectric_dependent_pbe0_with_vibrations": 5.337}, "cations": {"La": {"anions_around": 6.412, "median_bond_angstrom": 2.458}, "Si": {"anions_around": 4.0, "median_bond_angstrom": 1.633}}, "largest_force_left_ev_angstrom": 0.037, "structure_from_learned_potential": {"lattice_angstrom": [[11.839, 0.0, 0.0], [0.0, 11.839, 0.0], [0.0, 0.0, 11.839]], "sites_fractional": [["O", 0.2281, 0.0295, 0.3101], ["O", 0.5032, 0.994, 0.1151], ["O", 0.1357, 0.1414, 0.5968], ["O", 0.4693, 0.024, 0.375], ["La", 0.1181, 0.9483, 0.703], ["Si", 0.5479, 0.8681, 0.0728], ["O", 0.7859, 0.9823, 0.3905], ["La", 0.0451, 0.3034, 0.481], ["La", 0.3147, 0.0953, 0.5059], ["O", 0.6921, 0.1779, 0.6499], ["O", 0.6278, 0.242, 0.3693], ["La", 0.6229, 0.0544, 0.4923], ["O", 0.9641, 0.9606, 0.8413], ["O", 0.1347, 0.6324, 0.4813], ["O", 0.2693, 0.4831, 0.1065], ["La", 0.7456, 0.3691, 0.5574], ["Si", 0.2307, 0.5205, 0.9775], ["O", 0.7996, 0.5153, 0.1259], ["La", 0.7992, 0.8302, 0.551], ["La", 0.4853, 0.1646, 0.2434], ["O", 0.0243, 0.1513, 0.3285], ["O", 0.0262, 0.2223, 0.0335], ["La", 0.8219, 0.8183, 0.8738], ["O", 0.7684, 0.7292, 0.3779], ["La", 0.1881, 0.2097, 0.2264], ["La", 0.8653, 0.1018, 0.6993], ["La", 0.2917, 0.7347, 0.5624], ["O", 0.6931, 0.4997, 0.4052], ["La", 0.2001, 0.28, 0.7468], ["O", 0.1369, 0.4136, 0.6238], ["O", 0.6017, 0.2541, 0.0995], ["Si", 0.7566, 0.6073, 0.7193], ["O", 0.4155, 0.5672, 0.5529], ["La", 0.7933, 0.8649, 0.222], ["La", 0.9766, 0.422, 0.132], ["La", 0.8769, 0.5678, 0.3543], ["La", 0.5718, 0.6685, 0.4344], ["O", 0.5495, 0.3869, 0.8555], ["La", 0.2765, 0.7631, 0.8755], ["O", 0.5591, 0.4919, 0.0684], ["O", 0.8418, 0.1612, 0.9152], ["La", 0.0435, 0.5739, 0.6463], ["La", 0.4375, 0.6253, 0.1279], ["La", 0.9947, 0.0148, 0.0242], ["La", 0.2107, 0.5532, 0.3152], ["O", 0.299, 0.9463, 0.7973], ["O", 0.3547, 0.218, 0.8632], ["O", 0.8752, 0.2186, 0.516], ["O", 0.3567, 0.2659, 0.6098], ["O", 0.344, 0.1926, 0.1041], ["O", 0.121, 0.379, 0.3036], ["O", 0.9866, 0.8568, 0.2681], ["O", 0.3529, 0.5697, 0.9252], ["O", 0.954, 0.9496, 0.5847], ["O", 0.1996, 0.4091, 0.9078], ["La", 0.6536, 0.4172, 0.2327], ["La", 0.0549, 0.9725, 0.4063], ["O", 0.4482, 0.8155, 0.9943], ["O", 0.6093, 0.8582, 0.545], ["La", 0.0829, 0.7555, 0.1255], ["O", 0.1537, 0.7454, 0.7192], ["O", 0.7409, 0.9289, 0.7346], ["O", 0.4011, 0.7611, 0.4027], ["O", 0.8626, 0.3606, 0.2791], ["Si", 0.9465, 0.2535, 0.9218], ["O", 0.037, 0.5889, 0.226], ["O", 0.3393, 0.2453, 0.3566], ["O", 0.1413, 0.6242, 0.973], ["O", 0.6631, 0.6292, 0.6222], ["O", 0.8164, 0.0504, 0.1448], ["O", 0.2114, 0.9146, 0.5263], ["O", 0.1733, 0.9217, 0.024], ["O", 0.5599, 0.7895, 0.1864], ["O", 0.5349, 0.0571, 0.8711], ["O", 0.898, 0.378, 0.9484], ["O", 0.7914, 0.4767, 0.7332], ["La", 0.6761, 0.0992, 0.003], ["La", 0.5135, 0.2218, 0.7319], ["O", 0.8649, 0.6916, 0.7014], ["O", 0.2635, 0.7164, 0.204], ["O", 0.4154, 0.7334, 0.7331], ["La", 0.434, 0.3884, 0.4713], ["O", 0.9103, 0.8334, 0.046], ["La", 0.4961, 0.5495, 0.7316], ["La", 0.8301, 0.169, 0.3111], ["La", 0.7159, 0.4649, 0.9444], ["La", 0.5303, 0.9024, 0.7353], ["O", 0.5591, 0.3892, 0.6152], ["O", 0.6704, 0.8845, 0.0129], ["O", 0.4696, 0.5216, 0.2984], ["O", 0.926, 0.4754, 0.5153], ["La", 0.3589, 0.8871, 0.2734], ["O", 0.6968, 0.643, 0.8408], ["O", 0.007, 0.2331, 0.801], ["La", 0.4185, 0.3499, 0.9986], ["La", 0.3512, 0.0451, 0.959], ["O", 0.4742, 0.0496, 0.6226]]}, "structure_after_r2scan": {"lattice_angstrom": [[11.681, -0.259, 0.012], [-0.259, 12.117, -0.099], [0.012, -0.099, 11.814]], "sites_fractional": [["O", 0.2254, 0.0261, 0.3018], ["O", 0.5035, 0.9977, 0.1174], ["O", 0.1366, 0.1176, 0.6239], ["O", 0.4669, 0.0219, 0.3777], ["La", 0.1159, 0.9358, 0.7013], ["Si", 0.5454, 0.8765, 0.0703], ["O", 0.7864, 0.9812, 0.3899], ["La", 0.0379, 0.326, 0.4641], ["La", 0.3096, 0.0913, 0.5092], ["O", 0.6929, 0.1814, 0.653], ["O", 0.6369, 0.2328, 0.3713], ["La", 0.622, 0.0512, 0.4959], ["O", 0.9684, 0.961, 0.8384], ["O", 0.1467, 0.6254, 0.4836], ["O", 0.2759, 0.4864, 0.1012], ["La", 0.7425, 0.3694, 0.5542], ["Si", 0.2389, 0.523, 0.9728], ["O", 0.8036, 0.5132, 0.1425], ["La", 0.7868, 0.8291, 0.5531], ["La", 0.4858, 0.1614, 0.248], ["O", 0.0276, 0.1514, 0.334], ["O", 0.0342, 0.2233, 0.0294], ["La", 0.8153, 0.827, 0.8697], ["O", 0.7579, 0.7299, 0.3743], ["La", 0.1902, 0.2067, 0.229], ["La", 0.8725, 0.1069, 0.6927], ["La", 0.2984, 0.7384, 0.5649], ["O", 0.6945, 0.499, 0.4052], ["La", 0.1934, 0.2755, 0.745], ["O", 0.1405, 0.4095, 0.617], ["O", 0.6042, 0.2555, 0.1039], ["Si", 0.7629, 0.6095, 0.7196], ["O", 0.4134, 0.571, 0.5604], ["La", 0.7878, 0.8657, 0.2217], ["La", 0.9843, 0.4202, 0.1399], ["La", 0.8771, 0.581, 0.3525], ["La", 0.5654, 0.6562, 0.4332], ["O", 0.5509, 0.3906, 0.8572], ["La", 0.2758, 0.7628, 0.8789], ["O", 0.5617, 0.4924, 0.0714], ["O", 0.8496, 0.1449, 0.9152], ["La", 0.0484, 0.5702, 0.6486], ["La", 0.4455, 0.6279, 0.1245], ["La", 0.9958, 0.015, 0.0235], ["La", 0.2244, 0.5691, 0.3106], ["O", 0.3049, 0.938, 0.7957], ["O", 0.3474, 0.2126, 0.8631], ["O", 0.8774, 0.2232, 0.5172], ["O", 0.35, 0.2606, 0.6129], ["O", 0.3459, 0.1924, 0.1051], ["O", 0.1379, 0.3838, 0.2969], ["O", 0.9826, 0.8426, 0.2711], ["O", 0.3608, 0.5853, 0.9276], ["O", 0.95, 0.9458, 0.5809], ["O", 0.223, 0.4118, 0.8976], ["La", 0.6517, 0.4146, 0.2348], ["La", 0.0487, 0.9705, 0.4034], ["O", 0.4438, 0.8254, 0.9905], ["O", 0.5937, 0.8564, 0.5455], ["La", 0.0762, 0.7516, 0.1181], ["O", 0.1563, 0.7349, 0.7167], ["O", 0.7371, 0.9322, 0.7295], ["O", 0.3851, 0.7363, 0.3858], ["O", 0.879, 0.3577, 0.2906], ["Si", 0.9438, 0.2497, 0.9262], ["O", 0.0416, 0.5897, 0.2266], ["O", 0.3419, 0.2393, 0.3617], ["O", 0.1382, 0.611, 0.9692], ["O", 0.6674, 0.6307, 0.623], ["O", 0.8202, 0.0495, 0.1476], ["O", 0.2126, 0.9078, 0.5155], ["O", 0.1694, 0.9205, 0.0204], ["O", 0.56, 0.7979, 0.1807], ["O", 0.5349, 0.0671, 0.8732], ["O", 0.8819, 0.3612, 0.9655], ["O", 0.799, 0.4834, 0.7307], ["La", 0.6775, 0.1044, 0.0063], ["La", 0.5126, 0.2253, 0.7325], ["O", 0.871, 0.6984, 0.7023], ["O", 0.2638, 0.7222, 0.1831], ["O", 0.4204, 0.7345, 0.7385], ["La", 0.4092, 0.3904, 0.4837], ["O", 0.9071, 0.8343, 0.0433], ["La", 0.4975, 0.5575, 0.7371], ["La", 0.8301, 0.1678, 0.3133], ["La", 0.7176, 0.4688, 0.9478], ["La", 0.5231, 0.9106, 0.7381], ["O", 0.5525, 0.391, 0.6117], ["O", 0.6678, 0.8944, 0.0065], ["O", 0.4678, 0.5215, 0.2993], ["O", 0.9255, 0.483, 0.5108], ["La", 0.3538, 0.8832, 0.2776], ["O", 0.6996, 0.6405, 0.842], ["O", 0.9957, 0.2508, 0.7993], ["La", 0.4134, 0.3473, 0.9985], ["La", 0.3486, 0.0451, 0.9594], ["O", 0.4696, 0.0545, 0.6228]]}, "run_times": ["r²SCAN and HSE06 on the channel's crystal in our DFT code (8 atoms): 120 s on 16 vCPUs (Intel Xeon).", "melt, quench and vibrations of the glass with PET-MAD, 6 runs (97 atoms): 786 to 857 s each on 4 vCPUs (Intel Xeon).", "r²SCAN relaxation of the glass in our DFT code, 6 runs (97 atoms): 129 to 767 s each on 16 vCPUs (AMD EPYC, Intel Xeon).", "levels of the glass in our DFT code, once with HSE06 and twice with dielectric-dependent PBE0, 6 runs (97 atoms): 252 to 488 s each on 16 vCPUs (AMD EPYC, Intel Xeon).", "melt and quench of the insulator on the channel with PET-MAD, 10 runs (206 atoms): 601 to 1,225 s each on 16 vCPUs (AMD EPYC, Intel Xeon).", "r²SCAN relaxation of the stack in our DFT code, 10 runs (206 atoms): 216 to 392 s each on 16 vCPUs (AMD EPYC, Intel Xeon)."]}